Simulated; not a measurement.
{"molecule": "AlCl2(OMe)", "what": "The cross section and rate for the ionisation of dichloro(methoxo)aluminium by electrons, with its polarisability, in the gas", "formula": "CH3AlCl2O", "ligands": {"OMe": "methoxo"}, "about": "Each species is calculated as one molecule in vacuum, in its lowest form found. Molecules are chosen to fill series, and some have never been made.", "series": ["The ions of MCl2(OMe), in the gas", "The ions of Al(OMe)X2, in the gas", "The ions of AlCl2X, in the gas", "The ions of AlClₙ(OMe), in the gas", "The ions of AlCl₃₋ₙ(OMe)ₙ, in the gas"], "method": {"structure": "The lowest form found of the neutral, a singlet, from starts that the learned potential OrbMol-v2 proposed. It was relaxed in ωB97X-D3(BJ), in PySCF.", "cross_section": "The binary-encounter-Bethe (BEB) model of Kim and Rudd (Phys. Rev. A 50, 3954), a formula with no fitted constant, on the binding and kinetic energies of Hartree–Fock orbitals from PySCF 2.15.1. Those are in def2-TZVP. The level with the largest share (96%) of the orbital that ωB97X-D3(BJ)'s ion lacks is moved to ωB97M-V's vertical ionisation energy, as is any that lies above that, and the others keep Hartree–Fock's energies, which are often too deep. The rates depend strongly on those levels, so they're rougher than the peak. It's the total over all the ions that a collision gives, but leaves out excitation followed by autoionisation. Orbitals of like energies are listed together. Atoms beyond Ne have that basis uncontracted, and SBKJC core potentials, after Huo and Kim (Chem. Phys. Lett. 319, 576). Ionisation from those cores is left out.", "on_G₀W₀'s_levels": "The same sum, on ωB97X-D3(BJ)'s orbitals in that basis, with their binding energies from PySCF's G₀W₀ (density-fitted, by analytic continuation), and with no level moved. Each estimates a band of the photoelectron spectrum, without spin–orbit coupling, though beyond about 20 eV a real band often breaks up into satellites. Levels that DFT puts deeper than 40 eV only keep DFT's energies, and are marked so. A level's make-up is Löwdin's, in the free atoms' orbitals.", "dipole_and_polarisability": "ωB97M-V without its VV10 term, in PySCF, with all electrons in x2c-TZVPPall and diffuse functions. The polarisability is the electronic part alone, from the dipole in small static fields."}, "checks_against_measurements": ["On 13 measured peak cross sections of main-group molecules (etchants, CO2 and halides of Si, Ga, Ge and Sn), BEB on Hartree–Fock's levels is off by a mean of 1.54 Å² (20.6%), and it misses the limits that were set beforehand (20% in values, 50% in their differences, and 85% of those with the right sign). Its mean signed error is -9.8%, and its largest is 3.71 Å². Its differences between related molecules are 38% off, and 10 of the 11 that are clearly not zero have the right sign. On those 13, BEB on G₀W₀'s levels is off by 22.7%, and misses the limits too. On 7 more (alcohols, oxides of nitrogen and C2H2), which are too few to judge, the two are off by 12.5% and 20.6%, or 16.1% and 19.5% with a rough value for SiMe4.", "The rates, and the cross sections away from the peak, aren't checked.", "On 240 measured photoelectron bands up to 20 eV, of 50 small closed-shell molecules with no metal (matched in order), G₀W₀ is off by a mean of 0.24 eV (1.6%) and at most 1.0 eV, which passes the limit of 3% that was set beforehand. On 58 measured first bands of closed shells, many with heavy atoms, G₀W₀ is off by a mean of 0.15 eV (1.3%) and at most 0.5 eV, which passes the limit of 3% that was set beforehand. Radicals' aren't checked.", "On 16 measured polarisabilities (of hydrides, halides, three metallocenes and OsO4), ωB97M-V is off by a mean of 0.31 Å³ (3.6%), which passes the limit of 6% that was set beforehand, as do its trends. It had no case like this one, so this counts as unchecked."], "vertical_ionisation_energy_eV": {"ωB97M-V": 11.09, "PBE0-D3(BJ)": 10.8, "r²SCAN-D4": 10.49, "B2GP-PLYP-D3(BJ)": 11.21, "CCSD(T)": 11.29}, "Hartree–Fock_orbitals_[binding_eV,kinetic_eV,electrons]": [[12.5, 46.9, 2, "moved to the ionisation energy"], [12.6, 27.9, 2], [12.9, 22.8, 2], [12.9, 44.5, 2], [13.3, 23.3, 4], [14.3, 23.8, 2], [15.6, 23.6, 2], [17.0, 39.6, 2], [17.2, 34.5, 2], [18.2, 40.6, 2], [25.3, 41.9, 2], [29.7, 14.3, 4], [36.5, 69.7, 2], [307.1, 436.0, 2], [559.3, 794.4, 2]], "BEB_cross_section_Å²": {"12 eV": 0.0737, "15 eV": 1.12, "20 eV": 4.0, "30 eV": 8.15, "50 eV": 11.7, "70 eV": 12.5, "100 eV": 12.2, "200 eV": 9.65, "500 eV": 5.65, "1000 eV": 3.41}, "its_peak": {"eV": 75, "Å²": 12.5}, "BEB_rate_coefficient_for_Maxwellian_electrons_m³_per_s": {"kT = 2 eV": {"value": 1.5e-16, "with_the_methods'_highest_and_lowest_ionisation_energies": [1.4e-16, 1.7e-16]}, "kT = 3 eV": {"value": 1.7e-15, "with_the_methods'_highest_and_lowest_ionisation_energies": [1.6e-15, 1.8e-15]}, "kT = 5 eV": {"value": 1.3e-14, "with_the_methods'_highest_and_lowest_ionisation_energies": [1.3e-14, 1.4e-14]}, "kT = 10 eV": {"value": 7.9e-14, "with_the_methods'_highest_and_lowest_ionisation_energies": [7.9e-14, 8.1e-14]}}, "on_G₀W₀'s_levels": {"G₀W₀_levels_[binding_eV,kinetic_eV,electrons,make-up]": [[11.6, 50.7, 4, "62% O 2p"], [12.2, 26.5, 2, "87% Cl 3p"], [12.4, 22.9, 2, "99% Cl 3p"], [12.8, 22.4, 4, "87% Cl 3p"], [13.7, 23.9, 2, "87% Cl 3p"], [14.8, 25.3, 2, "69% Cl 3p"], [15.9, 34.8, 4, "44% C 2p, 28% O 2p"], [16.9, 40.2, 2, "43% O 2p, 24% C 2p"], [22.7, 43.8, 2, "37% C 2s, 31% H 1s"], [25.3, 14.4, 4, "84% Cl 3s"], [31.1, 69.8, 2, "66% O 2s"], [281.0, 435.6, 2, "99% C 1s", "DFT's"], [522.9, 793.8, 2, "100% O 1s", "DFT's"]], "BEB_cross_section_Å²": {"12 eV": 0.0582, "15 eV": 1.49, "20 eV": 4.75, "30 eV": 9.3, "50 eV": 13.0, "70 eV": 13.7, "100 eV": 13.3, "200 eV": 10.5, "500 eV": 6.08, "1000 eV": 3.67}, "its_peak": {"eV": 72, "Å²": 13.7}, "BEB_rate_coefficient_for_Maxwellian_electrons_m³_per_s": {"kT = 2 eV": 1.9e-16, "kT = 3 eV": 2.1e-15, "kT = 5 eV": 1.6e-14, "kT = 10 eV": 9.1e-14}, "agreement": "Its first level, at 11.47 eV, is 3% above ωB97M-V's vertical ionisation energy without its spin–orbit shift. Its peak is 10% above that on Hartree–Fock's levels, and its rate at kT = 3 eV is 24% above theirs."}, "in_ωB97M-V": {"dipole_moment_D": 1.71, "mean_polarisability_Å³": 9.86}, "atoms_in_ωB97X-D3(BJ)_Å": "Al 0.000 0.000 0.000; Cl -0.711 1.700 -0.962; Cl 1.305 0.186 1.595; C -1.334 -1.976 -1.527; O -0.476 -1.516 -0.505; H -2.140 -2.568 -1.086; H -0.772 -2.613 -2.216; H -1.776 -1.150 -2.095", "run_times": ["ωB97X-D3(BJ) relaxations of a neutral species, with its vibrations, and its single points in four functionals and with spin–orbit coupling, and its ions at that structure, its Hartree–Fock orbitals and its dipole in small fields, in PySCF (8 atoms): 507 s on 4 vCPUs (Intel Xeon).", "ωB97X-D3(BJ) single points of a neutral and its cation, with the neutral's Hartree–Fock orbitals and G0W0 levels, in PySCF (8 atoms): 75 s on 4 vCPUs (AMD EPYC)."]}